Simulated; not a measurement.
{"material": "Ir(111) on SrO(110) (rock salt structure)", "family": "metal films on oxides and halides", "design": {"metal": "Ir(111)", "substrate": "SrO(110)"}, "interface": "Ir(111) on SrO(110) (rock salt structure)", "metal_structure": "fcc", "model": "A clean film on a clean face, at 0 K. It is strained to a common cell with at least six of its atoms to a layer, and never to a smaller one or a multiple of that, even where the two lattices match, so it usually meets the face at many different sites. The work of adhesion is the work to part them, or twice the metal's surface energy if that is less. The contact angle follows from it by the Young–Dupré equation.", "method": "r²SCAN+rVV10 with PAW at 450 eV, in the DFT code. The learned potential PET-MAD searched for the face's reconstruction and the film's placing, and DFT relaxed the lowest that it found, with the ceramic's lower half held and the film's outer layers rigid. There is no dipole correction. Each material's crystal and surface energy, and an insulator's band edges, were calculated once beforehand, and aren't among this design's timed runs.", "check_against_measurements": {"summary": "The work of adhesion was compared with published wetting, mostly read at second hand (Harding 1970, Ogino 1973, Li 1992, Gladkikh 2015, and others). Nearly all is of liquid drops, whose works were divided by 0.78, the median ratio of the liquids' measured tensions to the calculated surface energies. On 46 pairs, changes were 0.73 J/m² off, against 0.84 for predicting none, but changes of substrate alone were no better than predicting none, and Fe, Co and Ni on silica came out about 1 J/m² too low. So the least change is supported only for a change of metal. A single contact angle, fitted to all pairs, does better, at 0.60. Pairs that reacted in the laboratory were left out, though some are allowed here, such as Ti on MgO. The angle was not scored, and the height and the barrier are unchecked. Three pairs that were found later, on Y₂O₃ and BaTiO₃, were missed by 0.4 to 0.6 J/m², and leave those figures nearly as they are. Only 16 of the listed crystals were compared, so the rest are unchecked, as are films of Sb, Bi and compounds.", "properties": {"work of adhesion": {"bar": "missed, with an error in a change of 0.73 J/m² where at most 0.45 was allowed, and 73% of signs right where 80% were needed", "least_change_taken_as_resolved": "0.8 J/m²"}}, "failed": {"a work of adhesion's change between two substrates": "an error in a change of 0.68 J/m², against a bar of 0.45 and 0.60 for predicting no change"}}, "work_of_adhesion_J_per_m2": 1.44, "work_to_part_J_per_m2": 1.44, "work_to_part_before_sides_relax_J_per_m2": 1.96, "work_to_part_by_PET_MAD_J_per_m2": 1.09, "given_back_as_sides_relax_J_per_m2": {"film": 0.26, "ceramic": 0.27}, "contact_angle_degrees": 120, "metal_surface_energy_J_per_m2": 2.91, "ceramic_surface_energy_mean_of_both_faces_J_per_m2": 1.51, "first_layer_above_highest_ceramic_atom_angstrom": 2.3, "first_layer_to_nearest_ceramic_atom": {"Ir–O": {"least_angstrom": 2.13, "mean_angstrom": 3.12, "film_atoms": 17, "film_atoms_near_the_least": 4, "near_means_within_angstrom": 0.35}, "Ir–Sr": {"least_angstrom": 2.81, "mean_angstrom": 3.22, "film_atoms": 17, "film_atoms_near_the_least": 6, "near_means_within_angstrom": 0.35}}, "in_the_top_angstrom_of_a_cell_of_the_bare_face": "1 Sr and 1 O", "area_angstrom2": 112.1, "film_principal_strains": [0.0357, 0.0002], "angle_as_laid_between_film_shortest_in_plane_bond_and_face_shortest_repeat_degrees": 19.5, "k_mesh": [4, 2, 1], "electron_barrier_with_HSE06_edges_eV": 2.3, "ceramic_HSE06_gap_on_its_mesh_eV": 4.79, "barrier_range_over_the_middle_atoms_eV": 0.67, "barrier_definition": "The bulk's HSE06 conduction edge, lined up on the electrostatic potential at the slab's middle atoms, less the slab's r²SCAN+rVV10 Fermi level. The range is the span of those atoms' line-ups. That span is between single sites of a thin, relaxed slab, and isn't the mean's error. In 173 test designs the innermost atoms alone moved the mean by at most about 0.25 eV.", "bulk_HSE06_and_r2SCAN_edges_seconds_on_16_CPUs": 6, "structure_relaxed_by_PET_MAD": {"cell_angstrom": [[7.269, 0.0, 0.0], [0.0, 15.421, 0.0], [0.0, 0.0, 27.296]], "elements": ["O", "O", "O", "O", "O", "O", "Sr", "Sr", "Sr", "Sr", "Sr", "Sr", "O", "O", "O", "O", "O", "O", "Sr", "Sr", "Sr", "Sr", "Sr", "Sr", "O", "O", "O", "O", "O", "O", "Sr", "Sr", "Sr", "Sr", "Sr", "Sr", "O", "O", "O", "O", "O", "O", "Sr", "Sr", "Sr", "Sr", "Sr", "Sr", "O", "O", "O", "O", "O", "O", "Sr", "Sr", "Sr", "Sr", "Sr", "Sr", "Ir", "Ir", "Ir", "Ir", "Ir", "Ir", "Ir", "Ir", "Ir", "Ir", "Ir", "Ir", "Ir", "Ir", "Ir", "Ir", "Ir", "Ir", "Ir", "Ir", "Ir", "Ir", "Ir", "Ir", "Ir", "Ir", "Ir", "Ir", "Ir", "Ir", "Ir", "Ir", "Ir", "Ir", "Ir", "Ir", "Ir", "Ir", "Ir", "Ir", "Ir", "Ir", "Ir", "Ir", "Ir", "Ir", "Ir", "Ir", "Ir", "Ir", "Ir", "Ir", "Ir", "Ir", "Ir", "Ir", "Ir", "Ir", "Ir", "Ir", "Ir", "Ir", "Ir", "Ir", "Ir", "Ir", "Ir", "Ir"], "positions_angstrom": [[7.269, 2.57, 5.587], [7.269, 7.71, 5.587], [7.269, 12.85, 5.587], [3.634, 2.57, 5.587], [3.634, 7.71, 5.587], [3.634, 12.85, 5.587], [7.268, 15.42, 5.5], [7.268, 5.14, 5.5], [7.268, 10.28, 5.5], [3.634, 15.42, 5.5], [3.634, 5.14, 5.5], [3.634, 10.28, 5.5], [1.816, 15.421, 7.137], [1.816, 5.14, 7.137], [1.816, 10.28, 7.137], [5.451, 15.421, 7.137], [5.451, 5.14, 7.137], [5.451, 10.28, 7.137], [1.817, 2.57, 7.178], [1.817, 7.71, 7.178], [1.817, 12.85, 7.178], [5.451, 2.57, 7.178], [5.451, 7.71, 7.178], [5.451, 12.85, 7.178], [0.0, 2.57, 9.046], [0.0, 7.71, 9.046], [0.0, 12.851, 9.046], [3.635, 2.57, 9.046], [3.635, 7.71, 9.046], [3.635, 12.851, 9.046], [0.0, 0.0, 9.046], [0.0, 5.14, 9.046], [0.0, 10.281, 9.046], [3.635, 0.0, 9.046], [3.635, 5.14, 9.046], [3.635, 10.281, 9.046], [1.789, 0.002, 10.854], [1.842, 5.144, 10.854], [1.817, 10.278, 10.825], [5.468, 0.041, 10.878], [5.436, 5.103, 10.88], [5.45, 10.282, 10.806], [1.82, 2.571, 10.943], [1.856, 7.738, 10.854], [1.773, 12.822, 10.863], [5.456, 2.573, 11.029], [5.444, 7.742, 10.886], [5.455, 12.819, 10.879], [7.399, 2.39, 12.819], [7.313, 7.624, 12.332], [7.152, 12.597, 12.85], [3.516, 2.748, 12.81], [3.8, 7.97, 12.868], [3.593, 12.943, 12.324], [7.265, -0.085, 12.571], [7.278, 5.252, 12.573], [7.274, 10.093, 12.55], [3.627, -0.108, 12.564], [3.632, 5.223, 12.571], [3.624, 10.46, 12.564], [6.961, 12.234, 14.931], [11.708, 11.227, 15.313], [9.106, 10.277, 15.273], [7.419, 14.853, 15.353], [12.101, 13.89, 15.266], [9.57, 13.006, 15.245], [7.765, 17.617, 14.932], [5.267, 16.613, 15.263], [9.943, 15.719, 15.314], [8.297, 20.256, 15.315], [5.679, 19.386, 15.263], [10.462, 18.354, 14.921], [8.653, 22.991, 15.24], [6.118, 22.082, 15.277], [10.816, 21.142, 15.35], [6.512, 24.812, 15.317], [11.255, 23.755, 14.97], [8.508, 11.805, 17.39], [5.98, 10.891, 17.423], [10.682, 9.958, 17.406], [8.962, 14.499, 17.456], [6.387, 13.586, 17.434], [11.087, 12.695, 17.454], [9.343, 17.286, 17.348], [6.817, 16.358, 17.424], [11.532, 15.426, 17.434], [9.824, 19.916, 17.439], [7.254, 19.026, 17.416], [11.924, 18.137, 17.407], [10.204, 22.714, 17.408], [7.672, 21.779, 17.439], [5.125, 20.855, 17.439], [8.097, 24.503, 17.439], [5.485, 23.593, 17.428], [10.089, 11.474, 19.582], [7.523, 10.567, 19.582], [4.958, 9.66, 19.582], [10.517, 14.196, 19.582], [7.951, 13.288, 19.582], [5.385, 12.381, 19.582], [10.944, 16.917, 19.582], [8.379, 16.01, 19.582], [5.813, 15.103, 19.582], [11.372, 19.638, 19.582], [8.806, 18.731, 19.582], [6.24, 17.824, 19.582], [11.8, 22.36, 19.582], [9.234, 21.452, 19.582], [6.668, 20.545, 19.582], [9.662, 24.174, 19.582], [7.096, 23.267, 19.582], [6.953, 12.079, 21.796], [11.657, 11.172, 21.796], [9.091, 10.265, 21.796], [7.381, 14.8, 21.796], [12.085, 13.893, 21.796], [9.519, 12.986, 21.796], [7.808, 17.522, 21.796], [5.243, 16.614, 21.796], [9.946, 15.707, 21.796], [8.236, 20.243, 21.796], [5.67, 19.336, 21.796], [10.374, 18.429, 21.796], [8.664, 22.964, 21.796], [6.098, 22.057, 21.796], [10.802, 21.15, 21.796], [6.526, 24.778, 21.796], [11.229, 23.871, 21.796]]}, "structure_relaxed_by_DFT": {"cell_angstrom": [[7.269, 0.0, 0.0], [0.0, 15.421, 0.0], [0.0, 0.0, 27.296]], "elements": ["O", "O", "O", "O", "O", "O", "Sr", "Sr", "Sr", "Sr", "Sr", "Sr", "O", "O", "O", "O", "O", "O", "Sr", "Sr", "Sr", "Sr", "Sr", "Sr", "O", "O", "O", "O", "O", "O", "Sr", "Sr", "Sr", "Sr", "Sr", "Sr", "O", "O", "O", "O", "O", "O", "Sr", "Sr", "Sr", "Sr", "Sr", "Sr", "O", "O", "O", "O", "O", "O", "Sr", "Sr", "Sr", "Sr", "Sr", "Sr", "Ir", "Ir", "Ir", "Ir", "Ir", "Ir", "Ir", "Ir", "Ir", "Ir", "Ir", "Ir", "Ir", "Ir", "Ir", "Ir", "Ir", "Ir", "Ir", "Ir", "Ir", "Ir", "Ir", "Ir", "Ir", "Ir", "Ir", "Ir", "Ir", "Ir", "Ir", "Ir", "Ir", "Ir", "Ir", "Ir", "Ir", "Ir", "Ir", "Ir", "Ir", "Ir", "Ir", "Ir", "Ir", "Ir", "Ir", "Ir", "Ir", "Ir", "Ir", "Ir", "Ir", "Ir", "Ir", "Ir", "Ir", "Ir", "Ir", "Ir", "Ir", "Ir", "Ir", "Ir", "Ir", "Ir", "Ir", "Ir"], "positions_angstrom": [[7.269, 2.57, 5.587], [7.269, 7.71, 5.587], [7.269, 12.85, 5.587], [3.634, 2.57, 5.587], [3.634, 7.71, 5.587], [3.634, 12.85, 5.587], [7.268, 15.42, 5.5], [7.268, 5.14, 5.5], [7.268, 10.28, 5.5], [3.634, 15.42, 5.5], [3.634, 5.14, 5.5], [3.634, 10.28, 5.5], [1.816, 15.421, 7.137], [1.816, 5.14, 7.137], [1.816, 10.28, 7.137], [5.451, 15.421, 7.137], [5.451, 5.14, 7.137], [5.451, 10.28, 7.137], [1.817, 2.57, 7.178], [1.817, 7.71, 7.178], [1.817, 12.85, 7.178], [5.451, 2.57, 7.178], [5.451, 7.71, 7.178], [5.451, 12.85, 7.178], [0.0, 2.57, 9.046], [0.0, 7.71, 9.046], [0.0, 12.851, 9.046], [3.635, 2.57, 9.046], [3.635, 7.71, 9.046], [3.635, 12.851, 9.046], [0.0, 0.0, 9.046], [0.0, 5.14, 9.046], [0.0, 10.281, 9.046], [3.635, 0.0, 9.046], [3.635, 5.14, 9.046], [3.635, 10.281, 9.046], [1.788, 0.008, 10.842], [1.846, 5.134, 10.839], [1.818, 10.279, 10.816], [5.469, 0.04, 10.863], [5.433, 5.103, 10.866], [5.45, 10.279, 10.812], [1.82, 2.57, 10.939], [1.859, 7.738, 10.833], [1.774, 12.823, 10.837], [5.452, 2.572, 10.98], [5.451, 7.74, 10.871], [5.452, 12.818, 10.867], [7.412, 2.351, 12.816], [7.327, 7.586, 12.319], [7.121, 12.56, 12.854], [3.504, 2.803, 12.827], [3.8, 8.005, 12.875], [3.581, 12.972, 12.316], [7.267, -0.098, 12.539], [7.283, 5.216, 12.533], [7.283, 10.081, 12.527], [3.621, -0.084, 12.53], [3.629, 5.25, 12.54], [3.616, 10.475, 12.543], [6.974, 12.219, 14.948], [11.71, 11.238, 15.266], [9.093, 10.292, 15.224], [7.422, 14.846, 15.303], [12.097, 13.899, 15.22], [9.565, 13.011, 15.199], [7.749, 17.62, 14.954], [5.256, 16.617, 15.22], [9.947, 15.717, 15.266], [8.282, 20.276, 15.263], [5.674, 19.401, 15.222], [10.449, 18.385, 14.95], [8.627, 23.011, 15.192], [6.104, 22.092, 15.223], [10.819, 21.158, 15.308], [6.504, 24.814, 15.269], [11.229, 23.777, 14.976], [8.504, 11.804, 17.332], [5.982, 10.896, 17.37], [10.687, 9.941, 17.334], [8.966, 14.49, 17.392], [6.396, 13.586, 17.374], [11.084, 12.689, 17.391], [9.344, 17.278, 17.292], [6.816, 16.348, 17.366], [11.534, 15.412, 17.374], [9.828, 19.905, 17.37], [7.248, 19.02, 17.353], [11.924, 18.133, 17.343], [10.213, 22.707, 17.353], [7.674, 21.77, 17.377], [5.123, 20.853, 17.39], [8.094, 24.484, 17.375], [5.49, 23.588, 17.366], [10.089, 11.469, 19.518], [7.523, 10.562, 19.518], [4.958, 9.654, 19.518], [10.516, 14.19, 19.518], [7.951, 13.283, 19.518], [5.385, 12.376, 19.518], [10.944, 16.911, 19.518], [8.378, 16.004, 19.518], [5.813, 15.097, 19.518], [11.372, 19.633, 19.518], [8.806, 18.726, 19.518], [6.24, 17.818, 19.518], [11.799, 22.354, 19.518], [9.234, 21.447, 19.518], [6.668, 20.54, 19.518], [9.661, 24.168, 19.518], [7.096, 23.261, 19.518], [6.953, 12.073, 21.731], [11.657, 11.166, 21.731], [9.091, 10.259, 21.731], [7.381, 14.795, 21.731], [12.084, 13.888, 21.731], [9.519, 12.98, 21.731], [7.808, 17.516, 21.731], [5.242, 16.609, 21.731], [9.946, 15.702, 21.731], [8.236, 20.237, 21.731], [5.67, 19.33, 21.731], [10.374, 18.423, 21.731], [8.663, 22.959, 21.731], [6.098, 22.052, 21.731], [10.802, 21.144, 21.731], [6.525, 24.773, 21.731], [11.229, 23.866, 21.731]]}, "notes_on_the_results": {"warnings": ["The ceramic's top, from which the height is taken, is at its highest O, and 0.28 Å above the bare face's. Of the atoms in its outer 1 Å, 4 of 6 O have risen by 0.31 to 0.37 Å and 2 of 6 O have sunk by 0.19 Å. The rest have kept their heights within 0.1 Å."]}, "run_times": ["search of a film's placings with PET-MAD (128 atoms): 89 s on 16 vCPUs (AMD EPYC).", "r²SCAN+rVV10 relaxation of a slab, 5 runs (60 to 128 atoms): 28 to 749 s each on 16 vCPUs (AMD EPYC).", "r²SCAN+rVV10 levels of a slab (128 atoms): 199 s on 16 vCPUs (AMD EPYC)."]}